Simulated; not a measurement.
{"formula": "K3VO3S", "space_group": "P2_1/m", "property": "electronic permittivity and Born charges", "method": {"name": "HSE06 perturbation theory, with the ions held, on the structure from r²SCAN", "program": "dft", "known_error": "In our tests of HSE06 on 19 crystals without moments, the electronic permittivity was typically 2% from the measured one, and at worst 35% too low."}, "notes": ["The indices and the reflectance, at normal incidence, hold well below the gap and above the vibrations, and the polarisability is by Clausius and Mossotti's relation. A single permittivity is a mean over directions, and the single index and the reflectance follow from the mean electronic permittivity. The principal indices are listed lowest first, and the birefringence is their spread.", "Tensors have x along a and y in the plane of a and b, and a Born tensor is that of the atom at its site's listed position, with a row for each direction of the field. An element's sites are numbered in the structure's order.", "The structure's stability wasn't tested in HSE06.", "The remaining notes are on the crystal's structure and ground state.", "In a chromate or an alkali metal's vanadate, the gap in r²SCAN can be too wide, as four were by 15 to 23% in our tests."], "structure": {"cell": {"a": 6.595, "b": 5.872, "c": 8.77, "beta": 103.12}, "sites": [["K", "2e", 0.1865, 0.25, 0.0313], ["K", "2e", 0.2551, 0.25, 0.4996], ["K", "2e", 0.7194, 0.25, 0.223], ["V", "2e", 0.8019, 0.25, 0.709], ["O", "2e", 0.6891, 0.25, 0.5157], ["O", "4f", 0.0485, 0.5161, 0.2425], ["S", "2e", 0.5556, 0.25, 0.8475]], "relaxed_in": "r²SCAN", "starting_structure": "a calculated one from the Materials Project"}, "values": {"electronic_permittivity": 2.84, "refractive_index": 1.69, "principal_refractive_indices": [1.653, 1.655, 1.75], "birefringence": 0.097, "reflectance_below_the_gap": 0.065, "electronic_polarisability_Å3_per_formula_unit": 15.0, "electronic_permittivity_tensor": [[2.94, 0, -0.16], [0, 2.74, 0], [-0.16, 0, 2.85]], "born_charges_e": [{"site": "K1", "mean": 1.18, "tensor": [[1.09, 0, 0.15], [0, 1.22, 0], [-0.04, 0, 1.23]]}, {"site": "K2", "mean": 1.16, "tensor": [[1.09, 0, -0.03], [0, 1.22, 0], [0.14, 0, 1.15]]}, {"site": "K3", "mean": 1.31, "tensor": [[1.33, 0, -0.04], [0, 1.28, 0], [-0.06, 0, 1.31]]}, {"site": "V", "mean": 2.84, "tensor": [[2.89, 0, -0.07], [0, 2.76, 0], [-0.05, 0, 2.88]]}, {"site": "O1", "mean": -1.61, "tensor": [[-0.86, 0, -0.03], [0, -0.86, 0], [-0.39, 0, -3.11]]}, {"site": "O2", "mean": -1.63, "tensor": [[-1.7, -1.04, -0.33], [-0.96, -2.26, -0.39], [-0.14, -0.23, -0.95]]}, {"site": "S", "mean": -1.61, "tensor": [[-2.14, 0, 0.68], [0, -1.11, 0], [0.68, 0, -1.57]]}]}, "ground_state": {"method": "r²SCAN", "program": "dft", "energy_above_hull_meV_per_atom": 0, "magnetic_order": "none"}, "run_times": {"this_property": ["HSE06 single point (16 atoms, 8 k-points): 9 s on 16 vCPUs (AMD EPYC).", "HSE06 DFPT permittivity and Born charges with their ground state (16 atoms, 8 k-points, further k-points of its own for the field's response): 44 s on 16 vCPUs (AMD EPYC).", "Together these used 14 vCPU-minutes."]}}